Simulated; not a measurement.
{"formula": "CsO2", "space_group": "I4/mmm", "property": "relaxed structure and ground state", "method": {"name": "BEEF-vdW", "program": "VASP 6.6.1", "in_general": "The crystal is relaxed with density functional theory in VASP, a plane-wave PAW code, using BEEF-vdW, a nonlocal van der Waals functional that was trained on molecules, solids and surfaces, with spin. DFT starts from a learned potential's guess (PET-MAD or PET-OMat) where that lies near the starting structure, and from the starting structure too where the guess goes far. A few collinear magnetic orders are tried wherever a moment survives, and the relaxation keeps the starting symmetry unless such an order lowers it. All this is at 0 K, for perfectly ordered crystals, without zero-point energy, spin–orbit coupling or a Hubbard U. VASP gives the energies, forces and stresses, and our own optimiser moves the atoms and the cell, with the stress corrected for the finite cutoff.", "caveats": ["The ground state's runs didn't search the filling of the open d or f shell, so a state of lower energy, perhaps with a gap, may have been missed."]}, "caution": "Some of these results are doubtful; see the notes after them.", "values": {"volume_Å3_per_atom": 25.97, "density_g_per_cm3": 3.51, "formation_energy_eV_per_atom": -0.935, "band_gap_eV": 0.0, "magnetic_order": "ferromagnetic", "net_spin_moment_μB_per_formula_unit": 1.0, "largest_atomic_spin_moment_μB": 0.33}, "structure": {"cell": {"a": 4.54, "c": 7.562}, "sites": [["Cs", "2a", 0, 0, 0], ["O", "4e", 0, 0, 0.4108]], "relaxed_in": "BEEF-vdW", "starting_structure": "a calculated one from the Materials Project", "before_relaxation": {"space_group": "I4/mmm", "cell": {"a": 4.366, "c": 7.254}, "sites": [["Cs", "2a", 0, 0, 0], ["O", "4e", 0, 0, 0.4077]]}}, "notes_on_the_results": {"notes": ["Relaxed CsO₂: space group I4/mmm, 3 atoms in the primitive cell, 25.97 Å³ per atom, 3.51 g/cm³", "Neighbours: Cs has 10 O (2 at 3.11 and 8 at 3.28 Å). O has 1 O at 1.35 Å and 5 Cs (1 at 3.11 and 4 at 3.28 Å).", "Formation energy: −0.935 eV per atom, from bcc Cs (space group Im-3m) and O₂ molecules.", "Magnetism: undecided, since the lowest states are too close to rank with confidence. One has opposed spins and no net moment, and the results here are for another, which is ferromagnetic, with a net moment of 1.00 μB per formula unit (μ₀M = 0.150 T). The moments within atomic spheres, whose radii are about 0.4 of each atom's shortest bond and so grow with it, are O 0.33 μB.", "This is the lowest state found from six collinear starts. On the structure relaxed from parallel spins, rougher runs with fewer k-points give the states these energies in meV per O, by the share of O–O pairs that are opposed: parallel, 0; half at 4.03 Å and all at 4.54 Å, +7.7; half at 4.03 Å and half at 4.54 Å, +14.0; all at 4.03 Å and none at 4.54 Å, +33. With each relaxed and with the full k-points, the best other state lies 0.7 meV per O higher. The list leaves out further states, from +58 up.", "Band gap (BEEF-vdW): none, so it is a metal. The density of states at the Fermi level, averaged over about 0.1 eV, is 1.55 per eV per atom. Its spin polarisation is 100%, in favour of the minority spin. It is a half-metal: the majority spin has a gap of 4.27 eV, with the Fermi level 0.97 eV above the gap's lower edge. But its O₂ or O₃ groups have unpaired electrons, which BEEF-vdW spreads into a band. The superoxides of K, Rb and Cs are really insulators (Kováčik et al., 2012, arXiv:1206.1423), and this crystal may well be one too."]}, "run_times": {"this_calculation": ["VASP, BEEF-vdW single point, 10 runs: from 15 s (3 atoms, 75 k-points, spin-polarised, light settings) to 17 min (12 atoms, 64 k-points, spin-polarised, light settings) on 16 vCPUs, summing to 25 min.", "The learned potential PET-OMat, finite-difference Hessian to precondition DFT's relaxation, 3 runs: from 10 s (3 atoms) to 12 s (6 atoms) on 4 vCPUs (AMD EPYC), summing to 33 s.", "VASP, BEEF-vdW relaxation, 3 runs (spin-polarised): from 2.7 min (3 atoms, 256 k-points, 4 steps) to 4.9 min (6 atoms, 128 k-points, 4 steps) on 16 vCPUs (AMD EPYC), summing to 12 min.", "VASP, BEEF-vdW single point with band energies (3 atoms, 12×12×12 k-mesh, bands at 169 k-points, spin-polarised): 1.8 min on 16 vCPUs (Intel Xeon).", "Together these used 10 vCPU-hours."]}}